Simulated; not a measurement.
{"material": "amorphous Sn₅₉Al₂₇In₁₄ oxide", "family": "amorphous oxide semiconductors", "design": {"base": "Sn", "second": "Al", "second_percent": 27, "third": "In", "third_percent": 14, "fourth": null, "fourth_percent": 0}, "nominal_atomic_percent": {"Al": 9.66, "In": 5.01, "O": 64.22, "Sn": 21.11}, "method": "One cell of this glass, which learned potentials quenched from the melt and DFT then relaxed. One cell's values scatter about the glass's. Springs kept the hot anions from pairing. So fast a quench leaves more disorder than a real glass has, and the composition may really crystallise or unmix. VASP then calculated the cells in r²SCAN+rVV10 at one k-point, without spin. A cell counts as relaxed if no force is over 0.15 eV/Å. A learned potential proposes how the ions follow a strain or a field, and directions in which it slides are pinned. That can leave one cell's modulus a fifth too high. The moduli are Voigt's averages, an upper bound. Neighbours are counted within 1.32 times the cation's usual distance to its three nearest anions, and their means are over the cations. The mean bond length averages each kind of bond's median. The formation energy is from the elements' crystals and molecules, whose runs had their own cutoff and k-meshes, with no correction. The electrons' responses are plain r²SCAN's. ε∞ is from our DFT code, by perturbation theory on a 3×3×3 mesh, with the cells as VASP had relaxed them. The ions' part of κ is VASP's, with Born charges from a finite field at one k-point. The spectrum is VASP's, of independent electrons on a 3×3×3 mesh, with the empty bands raised by HSE06's shift. Tauc's line is fitted where α is 30,000 to 200,000 per cm, and no gap is given where it ends well below the cells' lowest transitions. The index is at 633 nm, from our DFT code's ε∞, with that spectrum's dispersion.", "check_against_measurements": {"summary": "Against measurements on dense films and bulk glasses of oxides and oxynitrides, this method's mean error, and its root-mean-square error in a change, were: density 1% low and 5% (45 cases); Young's modulus 18% low and 21% (29 cases); index 1% high and 3% (34 cases); dielectric constant κ 3% low and 37% (76 cases); Tauc gap 13% low and 23% (31 cases, and 1 with no value). Over amorphous materials of all sorts, they were 1% high and 2% for 50 bond lengths, and 1% high and 13% for 53 coordination numbers. No formation energy or thermal conductivity was compared. Those cases had ε∞ from VASP's finite field at one k-point, so the index and κ with our DFT code's ε∞ haven't been compared with measurements.", "properties": {"density": {"bar": "met", "least_change_taken_as_resolved": "12%"}, "Young's modulus": {"bar": "missed, with an error in a change of 21% (23% among films), against a bar of 11% and 64% for predicting no change", "least_change_taken_as_resolved": "26%"}, "refractive index": {"bar": "missed, with an error in a change of 4.1% among films, against a bar of 3.5% and 19% for predicting no change", "least_change_taken_as_resolved": "7%"}, "dielectric constant κ": {"bar": "missed, with an error in a change of 37% (45% among films), against a bar of 15% and 90% for predicting no change", "least_change_taken_as_resolved": "57%"}, "mean bond length": {"bar": "missed, with an error in a change of 2.7% among films, against a bar of 2% and 22% for predicting no change", "least_change_taken_as_resolved": "4%"}, "mean coordination number": {"bar": "missed, with an error in a change of 13% (15% among films), against a bar of 10% and 69% for predicting no change", "least_change_taken_as_resolved": "17%"}}}, "atoms_in_the_cell": {"Al": 9, "In": 5, "O": 63, "Sn": 21}, "density_g_per_cm3": 5.978, "youngs_modulus_gpa": 139.288, "mean_coordination": 5.543, "mean_bond_length_angstrom": 2.02, "formation_energy_ev_per_atom": -2.087, "static_dielectric_constant": 12.389, "refractive_index": 2.037, "bulk_modulus_gpa": 107.73, "shear_modulus_gpa": 54.218, "electronic_dielectric_constant": 3.985, "hse06_gap_between_levels_at_gamma_ev": 2.705, "failures": [], "structure_from_the_learned_potential": {"cubic_cell_side_angstrom": 10.642, "positions_angstrom": {"Al": [[6.194, 10.155, 8.654], [4.762, 5.533, 2.646], [2.515, 4.74, 7.024], [6.979, 4.141, 1.623], [9.413, 9.12, 7.897], [6.522, 2.323, 6.859], [8.564, 1.15, 8.221], [1.545, 7.6, 6.552], [6.401, 1.283, 0.836]], "In": [[9.662, 4.209, 7.136], [9.887, 4.974, 2.624], [3.93, 7.491, 8.43], [5.089, 4.504, 9.334], [0.851, 4.703, 9.841]], "O": [[7.296, 2.851, 0.375], [1.585, 8.485, 1.5], [1.947, 0.495, 6.929], [9.644, 9.652, 4.427], [8.124, 10.033, 9.009], [5.276, 4.566, 0.939], [1.16, 3.86, 3.456], [9.201, 4.01, 4.909], [5.587, 9.677, 5.13], [9.872, 1.578, 9.589], [4.739, 2.039, 0.252], [4.022, 10.025, 1.461], [1.726, 5.873, 5.889], [5.088, 1.48, 5.95], [5.82, 8.418, 8.2], [6.904, 0.768, 7.636], [8.412, 3.342, 2.558], [1.363, 10.395, 3.589], [5.901, 1.355, 2.588], [3.433, 1.364, 3.943], [9.417, 8.531, 1.858], [6.743, 5.835, 9.011], [0.275, 1.666, 5.019], [1.727, 7.128, 8.375], [8.326, 5.725, 6.567], [3.375, 7.681, 10.381], [10.209, 1.536, 2.464], [9.429, 4.583, 9.198], [3.069, 6.086, 2.095], [8.168, 0.613, 1.038], [6.262, 3.658, 5.562], [5.455, 7.128, 2.126], [0.008, 6.544, 10.606], [3.749, 8.778, 3.583], [8.259, 2.709, 7.386], [8.413, 6.485, 3.656], [10.568, 3.862, 0.912], [3.306, 8.16, 6.566], [2.217, 1.867, 1.372], [1.048, 4.113, 7.808], [2.91, 4.449, 10.255], [4.412, 0.006, 8.395], [8.915, 7.484, 8.502], [10.389, 9.38, 9.662], [6.32, 4.795, 3.191], [0.326, 8.819, 7.048], [0.465, 6.515, 3.189], [8.102, 8.858, 6.579], [1.315, 8.306, 4.888], [6.234, 6.836, 5.665], [3.867, 3.897, 3.064], [5.242, 2.856, 8.111], [4.061, 6.02, 4.4], [2.105, 9.981, 9.826], [2.514, 1.804, 9.134], [5.947, 10.561, 10.393], [3.146, 3.321, 6.128], [7.589, 7.909, 0.21], [6.966, 9.248, 3.039], [8.057, 5.555, 1.203], [3.926, 5.478, 7.846], [9.932, 0.308, 7.403], [7.726, 1.12, 4.966]], "Sn": [[3.496, 3.337, 1.112], [4.799, 10.537, 3.339], [4.598, 7.853, 5.129], [2.1, 5.589, 3.881], [7.664, 9.768, 4.864], [7.211, 7.164, 7.442], [9.148, 2.143, 4.123], [0.904, 0.574, 8.751], [1.273, 8.061, 10.143], [4.56, 2.926, 4.677], [3.801, 0.352, 10.32], [8.732, 9.558, 0.23], [7.414, 5.195, 4.87], [3.66, 1.629, 7.404], [8.603, 6.189, 9.998], [7.475, 7.488, 2.195], [0.625, 10.294, 5.578], [3.59, 8.037, 1.682], [0.354, 8.606, 3.125], [1.476, 1.742, 3.228], [9.298, 2.335, 0.791]]}}, "structure_relaxed_by_dft": {"cubic_cell_side_angstrom": 10.624, "positions_angstrom": {"Al": [[6.188, 10.138, 8.638], [4.751, 5.521, 2.641], [2.516, 4.709, 7.013], [6.958, 4.139, 1.618], [9.408, 9.106, 7.898], [6.524, 2.307, 6.826], [8.549, 1.142, 8.195], [1.539, 7.57, 6.559], [6.388, 1.301, 0.831]], "In": [[9.663, 4.191, 7.106], [9.864, 4.969, 2.611], [3.945, 7.455, 8.437], [5.104, 4.465, 9.319], [0.844, 4.709, 9.812]], "O": [[7.275, 2.865, 0.352], [1.573, 8.477, 1.503], [1.956, 0.493, 6.907], [9.622, 9.639, 4.427], [8.11, 10.025, 8.996], [5.265, 4.573, 0.94], [1.161, 3.845, 3.439], [9.19, 4.007, 4.883], [5.575, 9.658, 5.14], [9.861, 1.579, 9.566], [4.729, 2.051, 0.248], [4.022, 10.014, 1.461], [1.713, 5.848, 5.893], [5.087, 1.466, 5.918], [5.821, 8.404, 8.187], [6.898, 0.745, 7.589], [8.387, 3.326, 2.541], [1.36, 10.368, 3.579], [5.887, 1.386, 2.591], [3.43, 1.356, 3.918], [9.388, 8.534, 1.868], [6.724, 5.826, 8.998], [0.274, 1.662, 5.015], [1.712, 7.082, 8.38], [8.328, 5.716, 6.557], [3.369, 7.692, 10.37], [10.197, 1.526, 2.445], [9.41, 4.582, 9.166], [3.055, 6.079, 2.098], [8.146, 0.627, 1.033], [6.258, 3.651, 5.55], [5.441, 7.122, 2.14], [10.62, 6.538, 10.61], [3.735, 8.768, 3.586], [8.252, 2.701, 7.364], [8.389, 6.497, 3.662], [10.549, 3.865, 0.902], [3.299, 8.13, 6.584], [2.216, 1.842, 1.352], [1.054, 4.069, 7.794], [2.896, 4.455, 10.23], [4.405, 10.621, 8.384], [8.9, 7.477, 8.503], [10.361, 9.363, 9.659], [6.307, 4.784, 3.19], [0.34, 8.803, 7.056], [0.459, 6.501, 3.187], [8.102, 8.836, 6.574], [1.324, 8.274, 4.889], [6.219, 6.822, 5.656], [3.857, 3.894, 3.05], [5.248, 2.83, 8.087], [4.048, 6.003, 4.402], [2.093, 9.971, 9.803], [2.514, 1.819, 9.108], [5.944, 10.557, 10.375], [3.155, 3.309, 6.1], [7.554, 7.906, 0.214], [6.936, 9.262, 3.035], [8.039, 5.55, 1.21], [3.927, 5.445, 7.839], [9.922, 0.308, 7.383], [7.705, 1.133, 4.96]], "Sn": [[3.47, 3.34, 1.104], [4.807, 10.518, 3.336], [4.576, 7.841, 5.134], [2.09, 5.573, 3.884], [7.645, 9.761, 4.874], [7.209, 7.147, 7.426], [9.138, 2.137, 4.104], [0.909, 0.59, 8.726], [1.265, 8.048, 10.13], [4.57, 2.914, 4.644], [3.789, 0.358, 10.305], [8.706, 9.547, 0.235], [7.403, 5.19, 4.866], [3.667, 1.616, 7.376], [8.582, 6.176, 9.987], [7.452, 7.492, 2.199], [0.633, 10.27, 5.568], [3.578, 8.029, 1.689], [0.35, 8.584, 3.131], [1.477, 1.729, 3.217], [9.281, 2.34, 0.779]]}}, "run_times": ["r²SCAN response to a field in our DFT code, 4 runs (98 to 103 atoms): 25 to 35 s each on one H100."]}